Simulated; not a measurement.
{"formula": "Ba5Bi2Sb", "space_group": "Pbam", "property": "band gap", "method": {"name": "HSE06, without phonons or spin–orbit coupling", "program": "dft", "known_error": "In our tests HSE06 closed several narrow gaps, of up to 0.3 eV, and an optical one of 0.75 eV. A zero can also be false where the real crystal has a lower symmetry."}, "caution": "The crystal's structure or ground state is in some doubt; see the notes after the results.", "structure": {"cell": {"a": 9.318, "b": 14.263, "c": 5.289}, "sites": [["Ba", "2a", 0, 0, 0], ["Ba", "4g", 0.1569, 0.2868, 0], ["Ba", "4h", 0.1981, 0.5804, 0.5], ["Bi", "4h", 0.0726, 0.8299, 0.5], ["Sb", "2c", 0, 0.5, 0]], "relaxed_in": "r²SCAN+rVV10", "starting_structure": "a calculated one from the Alexandria database"}, "values": {"band_gap_eV": 0.0, "sizes_of_the_largest_moments_within_atomic_spheres_μB": {"Ba": 0.12}}, "ground_state": {"method": "r²SCAN+rVV10", "program": "dft", "energy_above_hull_meV_per_atom": 31, "band_gap_eV": 0.0, "band_gap_with_spin_orbit_eV": 0.0, "magnetic_order": "ferromagnetic", "kind_of_order_is_decided_in_this_method": false}, "notes_on_the_results": {"notes": ["The valence and conduction bands overlap, by at least 0.33 eV.", "It isn't counted as a half-metal in HSE06: the minority spin has a gap of 0.89 eV, but the Fermi level lies at or beyond its upper edge.", "The remaining notes are on the crystal's structure and ground state.", "Another structure of this formula, one built by analogy with a form of Ba₅Bi₂As, in space group Pnma, lies 24 meV per atom below the crystal.", "The magnetic order is undecided, since a rougher run with opposed spins, which are slight within the atomic spheres, ended near or below parallel spins and wasn't followed up. DFT often gives a metal weak moments that the real one lacks, so this one's may not be real."]}, "run_times": {"this_property": ["HSE06 single point with band energies (16 atoms, 20 k-points, bands at 8 k-points, spin-polarised): 69 s on 32 vCPUs (AMD EPYC)."]}}